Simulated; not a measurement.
{"series": "The resistivity of foreign atoms on the Zr site of ZrSi", "what_changes": "the foreign element", "about": "These values are gathered from the members' own records, and the series may have further members that aren't given here. A pair of members is compared in the methods that have both. The methods disagree on it if two put it in opposite orders, each by more than any stated margin, and it's otherwise too close to tell if one is within that margin. Signs are counted likewise. A percentage is null where the mean size is within the margin. Agreement between methods doesn't show that they're right.", "quantities": [{"quantity": "the added resistivity in the dilute limit, in µΩ·cm per at.%, as a mean over directions", "methods_and_checks": ["The cold residual resistivity of a lone relaxed defect, by plane-wave PAW DFT, with no spin–orbit coupling. This method passed its lab check on elemental metals. The main method differed from the measured residual resistivities of 67 solutes and vacancies, in 12 elemental metals, by 30% on average, where our limit for passing is 35%. The 6 vacancies were off by a factor of 1.6 on average (5 too high), and the 12 solutes in cobalt by a factor of 1.6 on average (11 too low). The worst was a magnetic solute, too low by a factor of 4.9 in r²SCAN, but within a quarter in three other functionals. The main method differed from 6 less certain values, among them Ru's only two, by a factor of 2.3 on average. We found no measurement for Rh, Ir or a compound."], "members": [{"member": "C bound to a vacancy on the Zr site", "r²SCAN": 83.5, "PBEsol": 78.5, "RPBE": 82.0, "LAK": 85.5}, {"member": "N bound to a vacancy on the Zr site", "r²SCAN": 76.0, "PBEsol": 71.3, "RPBE": 74.9, "LAK": 77.7}, {"member": "O bound to a vacancy on the Zr site", "r²SCAN": 72.2, "PBEsol": 68.1, "RPBE": 71.2, "LAK": 73.4}, {"member": "Cl bound to a vacancy on the Zr site", "r²SCAN": 55.8, "PBEsol": 51.6, "RPBE": 56.5, "LAK": 60.8}], "agreement": {"margin": 0.1, "all methods": {"on_each_member's_sign": {"agree": 4, "disagree": 0}, "on_each_pair's_order": {"agree": 6, "disagree": 0}}, "PBEsol against r²SCAN": {"on_each_member's_sign": {"agree": 4, "disagree": 0}, "on_each_pair's_order": {"agree": 6, "disagree": 0}, "mean_difference": -4.5, "mean_absolute_difference_as_percent_of_the_mean_size": 6.3, "mean_absolute_difference_in_changes_between_members_as_percent_of_their_mean_size": 3.7}, "RPBE against r²SCAN": {"on_each_member's_sign": {"agree": 4, "disagree": 0}, "on_each_pair's_order": {"agree": 6, "disagree": 0}, "mean_difference": -0.725, "mean_absolute_difference_as_percent_of_the_mean_size": 1.5, "mean_absolute_difference_in_changes_between_members_as_percent_of_their_mean_size": 7.7}, "LAK against r²SCAN": {"on_each_member's_sign": {"agree": 4, "disagree": 0}, "on_each_pair's_order": {"agree": 6, "disagree": 0}, "mean_difference": 2.48, "mean_absolute_difference_as_percent_of_the_mean_size": 3.4, "mean_absolute_difference_in_changes_between_members_as_percent_of_their_mean_size": 13.5}}}]}